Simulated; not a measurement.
{"formula": "CuAuSn", "space_group": "I4/mmm", "property": "phonon-limited electrical resistivity", "method": {"name": "Harmonic phonons and their coupling to the electrons by linear response in r²SCAN, without spin–orbit coupling, and then the Boltzmann equation, whose result our own script scales to the converged plasma energy", "program": "dft", "known_error": "In our tests it gave 0.35 to 1.6 times the measured resistivities of 37 compounds, and typically 0.85 times."}, "notes": ["The mesh of phonons stands for a supercell 12 Å wide. The electrons' smearing of 0.4 eV, with which the phonons were calculated, can hide a weak charge-density wave. For the sums over the Fermi surface, the phonons and their coupling were interpolated onto a much denser mesh.", "The resistivity that is given without an axis is the inverse of the conductivity's mean over directions, the mean free path is a mean too, and the plasma energy a root mean square.", "Spin–orbit coupling is left out, which may matter with Au.", "In our tests on 20 superconductors, λ in r²SCAN was typically 1.5 times the value inferred from experiment."], "caution": "Some of these results are doubtful; see the notes after them.", "structure": {"cell": {"a": 4.109, "c": 12.839}, "sites": [["Cu", "4c", 0, 0.5, 0], ["Au", "4e", 0, 0, 0.1312], ["Sn", "4e", 0, 0, 0.3451]], "relaxed_in": "r²SCAN", "starting_structure": "a calculated one from the Materials Project"}, "values": {"resistivity_300K_microohm_cm": 11, "resistivity_by_axis_300K_microohm_cm": {"a": 9.2, "c": 16}, "resistivity_rise_300K_percent_per_K": 0.34, "resistivity_77K_microohm_cm": 2.4, "resistivity_of_8nm_wire_along_best_of_three_axes_300K_microohm_cm": 21, "current_weighted_mean_free_path_300K_nm": 11, "drude_lifetime_300K_fs": 8.4, "electronic_thermal_conductivity_by_wiedemann_franz_300K_W_per_m_K": 68, "plasma_energy_eV": 7.4, "plasma_energy_by_axis_eV": {"a": 8.0, "c": 5.8}, "root_mean_square_fermi_speed_1e6_m_per_s": 1.14, "states_of_both_spins_at_fermi_level_per_eV_per_atom": 0.29, "electron_phonon_coupling_lambda": 0.47, "transport_electron_phonon_coupling": 0.49, "phonon_energy_below_which_half_of_the_transport_coupling_lies_meV": 7.0, "phonon_energy_below_which_half_of_the_resistivity_at_77K_lies_meV": 6.7}, "ground_state": {"method": "r²SCAN", "program": "dft", "energy_above_hull_meV_per_atom": 24, "magnetic_order": "none"}, "notes_on_the_results": {"notes": ["In μΩ cm, the resistivity is 1207 times the transport coupling, λ_tr, over the square of the plasma energy in eV, times 0.99 for how fully 300 K excites the phonons, and times 0.99 for the rest: the current favours the states that scatter least, and the bands change within kT of the Fermi level. The rise with temperature and the value at 77 K are by Ziman's formula, which at 77 K lay 10 to 80% above the full Boltzmann equation in our tests.", "The wire is a square one along a, the best of three directions at right angles, whose walls scatter every electron diffusely. Wires in other directions may differ: in our two tests on cubic metals, they gave up to 7% more in NiAl, and about twice as much in ReO₃.", "The mean free path isn't scaled to the converged plasma energy, and its convergence with the mesh for the Fermi surface wasn't checked. With an eighth of the points on the mesh for the Fermi surface, the resistivity comes out within 1%, and the wire's differs by under 1%. The full mesh's density of states is within 3% of the converged one. The phonons' own mesh wasn't refined. At q = (0.5, 0, 0.5) in the reciprocal axes of the cell that is given, where a distortion would double the primitive cell, the phonons are merely interpolated, so an instability there could be missed."]}, "run_times": {"this_property": ["r²SCAN single point, 2 runs (6 atoms): 5 s (100 k-points) and 12 s (800 k-points) on 4 vCPUs (Intel Xeon).", "r²SCAN relaxation (6 atoms, 400 k-points, 7 steps): 16 s on 4 vCPUs (Intel Xeon).", "r²SCAN DFPT electron–phonon coupling with its ground state, Boltzmann resistivity and Eliashberg equations (6 atoms, 432 k-points, 16-point q-mesh, 8,192-point fine k- and q-mesh): 85 min on 60 vCPUs (Intel Xeon).", "Together these used 85 vCPU-hours."]}}